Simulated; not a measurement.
{"formula": "ErYCl3", "space_group": "C2/m", "property": "band gap", "method": {"name": "HSE06, without phonons or spin–orbit coupling", "program": "our DFT code", "known_error": "In our tests on six semiconductors with 4f electrons in the core, HSE06's gap was narrower than the measured one, mostly an edge of absorption, by 0.35 eV on average and by up to 0.6."}, "notes": ["HSE06's band edges were sought on its k-mesh, at points where the ground state's bands lie at or near their edges, and where its own levels pointed to a narrower gap. So a place that symmetry doesn't fix is usually taken from those bands, and is only rough.", "Real 4f levels can lie within the gap, and absorb light below it.", "Coordinates of k are in the reciprocal axes of the conventional cell.", "The remaining notes are on the crystal's structure and ground state.", "Er is calculated as trivalent, with its 4f electrons held in the core, so their moment and levels are left out. Its PAW file is pslibrary's, regenerated with an added f projector that was set by agreement with VASP."], "caution": "The crystal's structure or ground state is in some doubt; see the notes after the results.", "structure": {"cell": {"a": 14.987, "b": 3.793, "c": 9.964, "beta": 117.96}, "sites": [["Er", "4i", 0.1372, 0, 0.2926], ["Y", "4i", 0.4114, 0, 0.0521], ["Cl", "4i", 0.0462, 0, 0.7273], ["Cl", "4i", 0.2305, 0, 0.1197], ["Cl", "4i", 0.3404, 0, 0.4894]], "relaxed_in": "r²SCAN+rVV10", "starting_structure": "a calculated one from the Alexandria database"}, "values": {"band_gap_eV": 1.27, "gap_type": "indirect", "valence_top_at": "zone-boundary point k = (1, 0, −0.5)", "conduction_bottom_at": "near k = (1, 0.42, 0)", "least_direct_gap_eV": 1.38, "least_direct_gap_at": "zone-boundary point k = (0, 0, 0.5)"}, "ground_state": {"method": "r²SCAN+rVV10", "program": "our DFT code", "energy_above_hull_meV_per_atom": 2, "band_gap_eV": 0.85, "magnetic_order_without_4f_moments": "none"}, "notes_on_the_results": {"notes": ["The remaining notes are on the crystal's structure and ground state.", "The crystal's strongest bonds, judged by their lengths, formed layers before its relaxation, and now form a three-dimensional network."]}, "run_times": {"this_property": ["Our DFT code, HSE06 single point with band energies (10 atoms, 81 k-points, bands at 11 k-points): 7.9 min on 16 vCPUs (Intel Xeon)."]}}